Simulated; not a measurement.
{"material": "amorphous In₃₁Sn₂₇Ga₂₃Zn₁₉ oxide", "nominal_atomic_percent": {"Ga": 9.06, "In": 12.2, "O": 60.63, "Sn": 10.63, "Zn": 7.48}, "how_its_cells_were_made": "The learned potential PET-MAD-S 1.6 cooled 6 melts of about 103 atoms (starting temperature 3500 to 4100 K) at 78 to 89 K/ps, with its pressure corrected to DFT's, to 45% of their starting temperature, and then to 300 K in a few ps. VASP, in r²SCAN+rVV10 without spin, then relaxed each glass's atoms and volume at 0 K. Springs kept the hot anions from pairing. So fast a quench leaves more disorder than a real glass has, and the composition may really crystallise or unmix.", "cell": "Number 6 of 6. One cell's values scatter about the glass's.", "atoms_in_the_cell": {"Ga": 9, "In": 13, "O": 63, "Sn": 11, "Zn": 8}, "structure": {"method": "A learned potential's quench, last relaxed in r²SCAN+rVV10 by our DFT code.", "cubic_cell_side_angstrom": 10.891, "positions_angstrom": {"Ga": [[5.96, 4.69, 9.71], [3.87, 7.65, 6.07], [10.41, 4.64, 9.14], [5.29, 4.3, 1.51], [3.29, 1.38, 1.23], [8.41, 5.5, 0.5], [8.47, 2.7, 0.61], [1.67, 2.59, 7.81], [0.48, 9.86, 8.33]], "In": [[2.99, 9.39, 10.88], [0.69, 3.74, 2.22], [5.87, 1.69, 3.05], [9.23, 0.28, 6.4], [0.95, 6.75, 7.42], [8.35, 2.33, 8.5], [5.64, 1.35, 10.1], [0.65, 1.36, 10.4], [8.71, 4.8, 3.42], [10.31, 3.56, 5.78], [8.67, 7.69, 9.14], [2.74, 6.98, 2.06], [0.51, 9.74, 1.96]], "O": [[0.05, 10.02, 6.51], [4.78, 3.65, 6.05], [1.82, 0.84, 8.27], [7.08, 6.38, 10.16], [8.91, 3.72, 9.84], [6.09, 2.96, 8.9], [5.24, 6.24, 5.51], [5.44, 5.55, 8.17], [2.71, 6.02, 6.44], [10.17, 1.9, 0.99], [4.55, 5.87, 2.5], [5.63, 10.48, 3.2], [2.18, 8.56, 6.39], [7.75, 1.87, 2.14], [9.38, 10.44, 1.83], [4.41, 4.8, 10.78], [3.48, 1.26, 3.07], [10.45, 7.37, 5.8], [0.7, 3.21, 9.37], [3.22, 0.37, 5.58], [9.44, 4.21, 1.53], [7.54, 8.43, 3.9], [10.27, 10.88, 9.43], [9.18, 8.54, 0.16], [4.44, 8.55, 4.57], [3.62, 8.97, 2.1], [4.65, 8.9, 7.31], [10.34, 8.37, 3.24], [1.39, 5.82, 9.33], [4.1, 7.65, 10.55], [7.48, 3.55, 6.82], [4.85, 0.7, 8.0], [1.38, 8.18, 0.83], [7.41, 0.79, 7.48], [2.22, 9.37, 8.9], [8.94, 2.92, 4.33], [7.75, 1.23, 10.36], [6.18, 1.23, 5.08], [1.69, 5.29, 1.15], [7.85, 9.44, 6.34], [6.64, 8.59, 1.4], [7.94, 5.81, 5.05], [1.56, 10.1, 3.74], [3.13, 3.49, 8.64], [8.96, 0.08, 4.4], [1.49, 3.08, 6.08], [7.88, 6.91, 7.36], [5.98, 3.84, 3.27], [2.77, 4.03, 3.85], [10.71, 8.09, 8.65], [1.74, 0.1, 0.81], [9.75, 6.06, 10.19], [2.13, 2.72, 0.62], [4.21, 0.2, 0.04], [10.47, 5.04, 7.35], [4.97, 2.42, 1.15], [9.99, 2.05, 7.23], [8.27, 6.44, 2.09], [6.93, 4.2, 0.51], [1.93, 7.17, 3.98], [0.55, 1.97, 3.38], [7.03, 9.16, 9.34], [10.84, 4.8, 4.03]], "Sn": [[4.55, 4.78, 4.29], [3.23, 10.4, 7.41], [5.97, 8.01, 10.55], [9.5, 1.39, 3.02], [6.75, 5.38, 6.66], [5.89, 2.1, 6.81], [8.5, 7.7, 5.55], [8.59, 8.44, 2.14], [3.64, 10.24, 3.81], [2.46, 4.39, 10.34], [0.78, 8.66, 4.88]], "Zn": [[5.54, 8.36, 2.97], [2.22, 2.02, 4.56], [1.64, 5.41, 4.72], [0.42, 7.19, 10.48], [6.36, 9.85, 7.61], [7.04, 10.35, 4.59], [3.8, 4.75, 7.39], [8.82, 10.5, 10.74]]}}, "density": {"method": "The volume that VASP's r²SCAN+rVV10 gave after the learned potential's quench.", "known_error": "It was 4% from the measured density (root mean square) in 45 oxide glasses and dense films.", "g_per_cm3": 6.37}, "thermal_conductivity": {"method": "Calculated by the harmonic theory of Allen and Feldman, in r²SCAN+rVV10 without spin, by our plane-wave PAW DFT code. That relaxed the cell's atoms again at its volume, to 0.003 eV/Å, and found its force constants by perturbation theory, at 500 eV and Γ. They were interpolated to 4×4×4 wavevectors, with the long-ranged forces of the Born charges. A mode's diffusivity sums its couplings to the others by the heat flux, and we gave that sum's delta function a Gaussian's standard deviation of 0.99 meV, which is four spacings of the lower half of the modes. The modes have Bose–Einstein statistics, and the structure is frozen at every temperature. Anharmonicity, the long free paths of sound waves, any electrons' heat and a film's interfaces are left out.", "known_error": "It usually reads low, and it failed its check on films. For about 55 bulk oxide glasses at room temperature, it gave a median 0.8 of the measured value, and 0.65 to 1.1 for eight in ten. About a quarter of those were measured as diffusivities, which we multiplied by our own heat capacities. For 19 oxide and nitride films the median was 0.8 too, but that range was 0.5 to 1.6, and it predicted the changes between one laboratory's films no better than assuming none. In–Zn and In–Ga–Zn oxides read 0.45 to 0.75, and no oxide of Hf or Zr could be checked. Other temperatures are nearly unchecked, and the cold values can be much lower still, as Si₃N₄'s was at 100 K.", "at_300_k_w_per_m_k": 0.809, "along_x_y_and_z_at_300_k_w_per_m_k": [0.78, 0.772, 0.876], "by_temperature_w_per_m_k": {"100 K": 0.443, "150 K": 0.588, "200 K": 0.689, "250 K": 0.76, "300 K": 0.809, "400 K": 0.869, "500 K": 0.902, "600 K": 0.921}}, "dielectric_response": {"method": "Perturbation theory in r²SCAN+rVV10 by our DFT code, on a shifted 2×2×2 mesh, with the ions' part from the harmonic modes at Γ. One soft mode can dominate that part in a cell.", "known_error": "These weren't themselves checked against measurements. In 356 oxide cells both constants were a median 2% above those of a method in VASP, whose static constant erred by about 25% against measured oxides. That one was 1.6 to 1.8 times too high for five of nine films with much La or Zr, and only 0.4 to 0.6 of the four highest measured constants, those of Nb₂O₅, SrTa₂O₆, LaLuO₃ and a bismuth borate.", "electronic_dielectric_constant": 4.28, "static_dielectric_constant": 17.6, "mean_born_charges_e": {"Ga": 3.07, "In": 3.28, "O": -2.09, "Sn": 3.96, "Zn": 2.23}}, "run_times": ["r²SCAN+rVV10 relaxation, perturbation theory with a field and Allen–Feldman sums in our DFT code (104 atoms): 749 s on 16 vCPUs (AMD EPYC)."]}